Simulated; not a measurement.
{"formula": "Si", "space_group": "Cm", "property": "effective masses", "method": {"name": "r²SCAN without spin–orbit coupling or phonons, as the bare bands' conductivity masses, averaged over each edge's carriers at 300 K", "program": "The DFT code and BoltzTraP2 26.3.1", "known_error": "In our tests against HSE06 with spin–orbit coupling, r²SCAN's mean masses were 8% off for the electrons of 12 semiconductors and 13% off for the holes of nine, which were mostly too light."}, "notes": ["A carrier's mass is the harmonic mean over directions.", "The distance to the next band is the least at one k-point, among the states within 0.1 eV of the edge.", "Coordinates of k are in the reciprocal axes of the conventional cell.", "The remaining notes are on the crystal's structure and ground state.", "The gap in r²SCAN is typically 20 to 30% too narrow, by our tests."], "caution": "The crystal's structure or ground state is in some doubt; see the notes after the results.", "values": {"electron_mass_mₑ": 0.55, "electron_masses_by_direction_mₑ": {"along b": 0.35, "at 15° from c": 0.54, "at 15° from the normal to the bc plane": 1.3}, "electron_density_of_states_mass_mₑ": 0.61, "effective_density_of_conduction_states_at_300_K_per_cm3": 1.2e+19, "conduction_bottom_at": "zone-boundary point k = (0, 1, 0)", "distance_to_the_next_conduction_band_eV": 0.51, "hole_mass_mₑ": 0.48, "hole_masses_by_direction_mₑ": {"at 2° from c": 0.22, "along b": 0.95, "at 2° from the normal to the bc plane": 1.7}, "hole_density_of_states_mass_mₑ": 0.84, "effective_density_of_valence_states_at_300_K_per_cm3": 1.9e+19, "valence_top_at": "zone-boundary point k = (0, 1, 0)", "distance_to_the_next_valence_band_eV": 0.22}, "measured": ["Measured on Si (phase not stated): electron mass 0.19 m_e (lowest value of the anisotropic mass).", "Measured on Si (phase not stated): electron mass 0.19 m_e (light electrons (smaller of two masses)).", "Measured on Si (Fd-3m): electron mass 0.26 mₑ (a conductivity mass).", "Measured on Si (phase not stated): electron mass 0.19 m_e (smallest effective mass).", "Measured on Si (phase not stated): hole mass 0.16 m_e (lowest hole mass).", "Measured on Si (phase not stated): hole mass 0.16 m_e (smallest effective mass).", "Measured on Si (Fd-3m): hole mass 0.52 m_e (density-of-states, heavy and light bands, split-off band excluded).", "Measured on Si (phase not stated): hole mass 0.56 m_e (4.2 K)."], "structure": {"cell": {"a": 8.826, "b": 11.481, "c": 7.56, "beta": 116.57}, "sites": [["Si", "2a", 0, 0, 0], ["Si", "2a", 0.0192, 0, 0.4763], ["Si", "2a", 0.162, 0, 0.8235], ["Si", "2a", 0.2074, 0, 0.3316], ["Si", "4b", 0.0361, 0.3962, 0.7708], ["Si", "4b", 0.0605, 0.3997, 0.2595], ["Si", "4b", 0.3152, 0.3439, 0.9853], ["Si", "4b", 0.3316, 0.3435, 0.3134], ["Si", "4b", 0.3723, 0.1502, 0.9343], ["Si", "4b", 0.4117, 0.154, 0.4353]], "relaxed_in": "r²SCAN", "starting_structure": "a calculated one from the Open Quantum Materials Database"}, "ground_state": {"method": "r²SCAN", "program": "dft", "energy_above_hull_meV_per_atom": 87, "magnetic_order": "none"}, "notes_on_the_results": {"notes": ["The remaining notes are on the crystal's structure and ground state.", "Another structure of this formula, a measured one (COD 4104917) in space group Fd-3m, lies 87 meV per atom below the crystal."]}, "run_times": {"this_property": ["r²SCAN single point with band energies, 6 runs (16 atoms, 36 k-points): from 10 s (bands at 52 k-points) to 21 s (bands at 320 k-points) on 16 vCPUs (AMD EPYC), summing to 1.7 min.", "BoltzTraP2, band interpolation and Boltzmann transport (16 atoms, 5 bands, 833 irreducible k-points): 29 s on 4 vCPUs (AMD EPYC).", "Together these used 30 vCPU-minutes."]}}